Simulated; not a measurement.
{"formula": "K2TlSnCl5", "space_group": "Cmc2_1", "property": "electric field gradients and quadrupole couplings", "method": {"name": "r²SCAN+rVV10", "program": "dft", "known_error": "In our tests on 74 crystals, 83 quadrupole couplings of various elements lay typically 10% from the measured ones, and within 25% four times in five, though small ones can be far off."}, "notes": ["The gradients are for atoms at rest. Vzz is the tensor's principal value of largest size. A coupling is the size of eQVzz/h, for the isotope's tabulated quadrupole moment Q (Stone, IAEA, INDC(NDS)-0833, 2021). A site's number counts its element's sites in the structure's order.", "Spin–orbit coupling is left out, which can move the gradients at and beside Tl and Sn. In our tests it moved some heavy elements' by next to nothing, and Bi's in Bi₂Se₃ by over half.", "We haven't compared a gradient at Tl with measurement, so the known error doesn't cover it.", "The remaining notes are on the crystal's structure and ground state.", "Without spin–orbit coupling, the gap in r²SCAN+rVV10 of a halide of Tl or Pb is typically about 10% too narrow.", "With spin–orbit coupling a gap in r²SCAN+rVV10 is usually too narrow, so it needn't be nearer the real one than the gap without."], "caution": "The crystal's structure or ground state is in some doubt; see the notes after the results.", "values": {"sites": {"K1": {"Vzz_1e21_V_per_m2": 1.3, "asymmetry": 0.17, "isotope": "39K", "quadrupole_coupling_size_MHz": 1.89, "highest_NQR_line_MHz": 0.95}, "K2": {"Vzz_1e21_V_per_m2": 2.01, "asymmetry": 0.04, "isotope": "39K", "quadrupole_coupling_size_MHz": 2.92, "highest_NQR_line_MHz": 1.46}, "Tl": {"Vzz_1e21_V_per_m2": 9.92, "asymmetry": 0.45}, "Sn": {"Vzz_1e21_V_per_m2": -9.97, "asymmetry": 0.5}, "Cl1": {"Vzz_1e21_V_per_m2": 8.31, "asymmetry": 0.24, "Vzz_axis": "along a (towards a neighbouring Sn)", "isotope": "35Cl", "quadrupole_coupling_size_MHz": 16.4, "highest_NQR_line_MHz": 8.29}, "Cl2": {"Vzz_1e21_V_per_m2": 2.97, "asymmetry": 0.35, "Vzz_axis": "along a", "isotope": "35Cl", "quadrupole_coupling_size_MHz": 5.87, "highest_NQR_line_MHz": 2.99}, "Cl3": {"Vzz_1e21_V_per_m2": 5.4, "asymmetry": 0.77, "Vzz_axis": "towards a neighbouring Sn", "isotope": "35Cl", "quadrupole_coupling_size_MHz": 10.7, "highest_NQR_line_MHz": 5.85}, "Cl4": {"Vzz_1e21_V_per_m2": 7.38, "asymmetry": 0.54, "Vzz_axis": "along b (along its bonds to Sn and Tl)", "isotope": "35Cl", "quadrupole_coupling_size_MHz": 14.6, "highest_NQR_line_MHz": 7.64}, "Cl5": {"Vzz_1e21_V_per_m2": 11.5, "asymmetry": 0.43, "Vzz_axis": "towards a neighbouring Sn", "isotope": "35Cl", "quadrupole_coupling_size_MHz": 22.7, "highest_NQR_line_MHz": 11.7}}}, "structure": {"cell": {"a": 5.231, "b": 17.493, "c": 11.444}, "sites": [["K", "4a", 0, 0.1118, 0], ["K", "4a", 0, 0.1388, 0.3757], ["Tl", "4a", 0, 0.2152, 0.676], ["Sn", "4a", 0, 0.4555, 0.2222], ["Cl", "4a", 0, 0.0148, 0.7331], ["Cl", "4a", 0, 0.2891, 0.0168], ["Cl", "4a", 0, 0.3187, 0.346], ["Cl", "4a", 0, 0.3788, 0.6823], ["Cl", "4a", 0, 0.4927, 0.9324]], "relaxed_in": "r²SCAN+rVV10", "starting_structure": "a calculated one from the Alexandria database"}, "ground_state": {"method": "r²SCAN+rVV10", "program": "dft", "energy_above_hull_meV_per_atom": 58, "magnetic_order": "none"}, "notes_on_the_results": {"notes": ["By Löwdin's projections, Cl1's p orbital along the axis of Vzz holds 1.68 electrons, and the two across it 1.91 each on average; Cl4's p orbital along the axis of Vzz holds 1.73 electrons, and the two across it 1.93 each on average; Cl5's p orbital along the axis of Vzz holds 1.68 electrons, and the two across it 1.94 each on average. These counts move charge from anions to cations, so they compare only between sites with like neighbours, and to about 0.03 electron. In our tests such counts followed large changes of a gradient, but not always those of about 10%.", "The remaining notes are on the crystal's structure and ground state.", "The crystal's relaxation moved far from the starting structure."]}, "run_times": {"this_property": ["r²SCAN+rVV10 single point with electric field gradients (18 atoms, 96 k-points): 26 s on 16 vCPUs (Intel Xeon).", "r²SCAN+rVV10 single point (18 atoms, 96 k-points): 35 s on 16 vCPUs (Intel Xeon).", "Together these used 16 vCPU-minutes."]}}